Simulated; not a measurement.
{"formula": "Na2Be4(B2O5)(BO3)2", "space_group": "P1", "property": "the gap and the moments in a hybrid functional", "method": {"name": "a hybrid functional, starting from the crystal as relaxed in r²SCAN", "program": "dft", "settings": {"hybrid": "r2SCANh"}, "run_in": "r²SCANh", "as_run": ["The DFT code calculated the crystal as relaxed in r²SCAN, with no atom moved, in r²SCANh, which has 10% exact exchange at every range, with the rest of exchange and correlation from r²SCAN."], "in_general": "Bands and any moments are made self-consistent in the hybrid from the ground state's magnetic order, with atoms held and without spin–orbit coupling. The less a crystal screens, the more exact exchange it needs. In our tests against 125 nonmagnetic solids' measured gaps, HSE06 was mostly nearer where PBE0 gave under 5 eV, which averaged 0.5 too wide. PBE0 was nearer above. Beyond 6.5 eV both fell short. The DFT code gives the levels and the moments, and our own scripts find the band edges among them."}, "notes": ["The DFT code calculated the crystal as relaxed in r²SCAN, with no atom moved, in r²SCANh, which has 10% exact exchange at every range, with the rest of exchange and correlation from r²SCAN."], "values": {"band_gap_by_r²SCANh_in_eV": 6.55}, "structure": {"cell": {"a": 8.833, "b": 12.73, "c": 15.227, "alpha": 90, "beta": 89.98, "gamma": 69.61}, "sites": [["Na", "1a", 0, 0, 0], ["Na", "1a", 0.0038, 0.5012, 0.6624], ["Na", "1a", 0.0246, 0.4315, 0.2057], ["Na", "1a", 0.0282, 0.9516, 0.5334], ["Na", "1a", 0.1128, 0.5442, 0.9013], ["Na", "1a", 0.1223, 0.9852, 0.7621], ["Na", "1a", 0.1273, 0.4668, 0.4373], ["Na", "1a", 0.1839, 0.9072, 0.2991], ["Na", "1a", 0.475, 0.0304, 0.7975], ["Na", "1a", 0.5234, 0.485, 0.9381], ["Na", "1a", 0.5262, 0.9624, 0.2608], ["Na", "1a", 0.5279, 0.4134, 0.4033], ["Na", "1a", 0.623, 0.0028, 0.0396], ["Na", "1a", 0.6254, 0.513, 0.7014], ["Na", "1a", 0.6471, 0.96, 0.5085], ["Na", "1a", 0.6575, 0.4373, 0.1597], ["Be", "1a", 0.0341, 0.7934, 0.8874], ["Be", "1a", 0.0352, 0.264, 0.0613], ["Be", "1a", 0.0439, 0.2723, 0.5518], ["Be", "1a", 0.0623, 0.7396, 0.3931], ["Be", "1a", 0.0979, 0.1872, 0.8896], ["Be", "1a", 0.1036, 0.6871, 0.0554], ["Be", "1a", 0.1071, 0.1499, 0.3971], ["Be", "1a", 0.1124, 0.6582, 0.5622], ["Be", "1a", 0.2892, 0.2979, 0.8066], ["Be", "1a", 0.3009, 0.7772, 0.6369], ["Be", "1a", 0.3088, 0.2537, 0.3092], ["Be", "1a", 0.3149, 0.7701, 0.1462], ["Be", "1a", 0.3312, 0.1813, 0.6459], ["Be", "1a", 0.3337, 0.7, 0.809], ["Be", "1a", 0.3338, 0.1772, 0.1374], ["Be", "1a", 0.3586, 0.6506, 0.3028], ["Be", "1a", 0.5326, 0.2803, 0.0627], ["Be", "1a", 0.5395, 0.7896, 0.8976], ["Be", "1a", 0.5453, 0.253, 0.5557], ["Be", "1a", 0.5504, 0.7547, 0.39], ["Be", "1a", 0.5905, 0.1911, 0.8955], ["Be", "1a", 0.6067, 0.6686, 0.0521], ["Be", "1a", 0.6109, 0.6771, 0.5612], ["Be", "1a", 0.6182, 0.1462, 0.388], ["Be", "1a", 0.7911, 0.2928, 0.8114], ["Be", "1a", 0.8071, 0.7627, 0.1475], ["Be", "1a", 0.8076, 0.7856, 0.6382], ["Be", "1a", 0.8154, 0.2526, 0.3065], ["Be", "1a", 0.8282, 0.6971, 0.8055], ["Be", "1a", 0.8342, 0.1656, 0.1389], ["Be", "1a", 0.8356, 0.189, 0.6475], ["Be", "1a", 0.8544, 0.6542, 0.3127], ["B", "1a", 0.0611, 0.2392, 0.7244], ["B", "1a", 0.072, 0.725, 0.7249], ["B", "1a", 0.0782, 0.1944, 0.2259], ["B", "1a", 0.0829, 0.708, 0.2247], ["B", "1a", 0.3025, 0.2464, 0.9748], ["B", "1a", 0.3053, 0.4828, 0.0923], ["B", "1a", 0.3118, 0.7465, 0.9765], ["B", "1a", 0.3158, 0.9854, 0.9392], ["B", "1a", 0.3174, 0.4588, 0.2605], ["B", "1a", 0.3219, 0.9711, 0.1088], ["B", "1a", 0.3299, 0.9783, 0.6079], ["B", "1a", 0.3308, 0.2029, 0.4747], ["B", "1a", 0.3339, 0.7057, 0.4753], ["B", "1a", 0.3405, 0.9572, 0.4389], ["B", "1a", 0.3455, 0.4883, 0.7642], ["B", "1a", 0.3493, 0.4576, 0.5933], ["B", "1a", 0.5644, 0.7467, 0.7248], ["B", "1a", 0.5659, 0.2298, 0.7267], ["B", "1a", 0.5738, 0.2062, 0.2244], ["B", "1a", 0.5897, 0.6927, 0.2235], ["B", "1a", 0.8002, -0.0072, 0.8502], ["B", "1a", 0.8081, 0.2376, 0.9759], ["B", "1a", 0.8166, 0.7393, 0.9756], ["B", "1a", 0.8166, 0.4719, 0.5176], ["B", "1a", 0.8185, 0.2191, 0.4749], ["B", "1a", 0.8197, 0.9869, 0.682], ["B", "1a", 0.8203, 0.4553, 0.3519], ["B", "1a", 0.8259, 0.7197, 0.4742], ["B", "1a", 0.8353, 0.9627, 0.1821], ["B", "1a", 0.8403, 0.4889, 0.8478], ["B", "1a", 0.8436, 0.4695, 0.0161], ["B", "1a", 0.8674, 0.9475, 0.3512], ["O", "1a", 0.0045, 0.7116, 0.1469], ["O", "1a", 0.011, 0.177, 0.303], ["O", "1a", 0.0153, 0.6901, 0.302], ["O", "1a", 0.1875, 0.0192, 0.4155], ["O", "1a", 0.2017, 0.5281, 0.5681], ["O", "1a", 0.207, 0.255, 0.7239], ["O", "1a", 0.2096, 0.5592, 0.0358], ["O", "1a", 0.213, 0.7469, 0.7237], ["O", "1a", 0.2126, 0.0584, 0.8824], ["O", "1a", 0.2166, 0.2213, 0.225], ["O", "1a", 0.2191, 0.2618, 0.8975], ["O", "1a", 0.228, 0.2389, 0.0522], ["O", "1a", 0.2293, 0.7243, 0.2273], ["O", "1a", 0.23, 0.7574, 0.898], ["O", "1a", 0.2309, 0.7557, 0.0544], ["O", "1a", 0.2435, 0.7237, 0.5511], ["O", "1a", 0.244, 0.2238, 0.5513], ["O", "1a", 0.2465, 0.4749, 0.1771], ["O", "1a", 0.248, 0.2093, 0.3972], ["O", "1a", 0.2501, 0.9089, 0.6314], ["O", "1a", 0.2616, 0.4275, 0.7994], ["O", "1a", 0.2597, 0.9751, 0.0235], ["O", "1a", 0.2617, 0.6945, 0.3977], ["O", "1a", 0.2875, 0.3836, 0.3155], ["O", "1a", 0.307, 0.8949, 0.1667], ["O", "1a", 0.3531, 0.0534, 0.6643], ["O", "1a", 0.3835, 0.5667, 0.8118], ["O", "1a", 0.3952, 0.0453, 0.1312], ["O", "1a", 0.3954, 0.9694, 0.5231], ["O", "1a", 0.405, 0.4671, 0.6783], ["O", "1a", 0.408, 0.5202, 0.2862], ["O", "1a", 0.4456, 0.8858, 0.3818], ["O", "1a", 0.446, 0.3808, 0.5376], ["O", "1a", 0.4556, 0.412, 0.0695], ["O", "1a", 0.4638, 0.2333, 0.9766], ["O", "1a", 0.4673, 0.9207, 0.9149], ["O", "1a", 0.4752, 0.7231, 0.9738], ["O", "1a", 0.4836, 0.7498, 0.8022], ["O", "1a", 0.4881, 0.2237, 0.8043], ["O", "1a", 0.4902, 0.7023, 0.4764], ["O", "1a", 0.4906, 0.2167, 0.1474], ["O", "1a", 0.4958, 0.1791, 0.4753], ["O", "1a", 0.4993, 0.21, 0.6498], ["O", "1a", 0.5, 0.7202, 0.6492], ["O", "1a", 0.5066, 0.1834, 0.2998], ["O", "1a", 0.511, 0.6908, 0.1463], ["O", "1a", 0.5145, 0.6911, 0.302], ["O", "1a", 0.6921, 0.5385, 0.0362], ["O", "1a", 0.6962, 0.0611, 0.9089], ["O", "1a", 0.7063, 0.2532, 0.7264], ["O", "1a", 0.7098, 0.763, 0.7237], ["O", "1a", 0.7215, 0.2191, 0.2247], ["O", "1a", 0.719, 0.2582, 0.9005], ["O", "1a", 0.7242, 0.0171, 0.3835], ["O", "1a", 0.7269, 0.5504, 0.5747], ["O", "1a", 0.7318, 0.2397, 0.0546], ["O", "1a", 0.7349, 0.7502, 0.5494], ["O", "1a", 0.7359, 0.2242, 0.3968], ["O", "1a", 0.7365, 0.7452, 0.8977], ["O", "1a", 0.74, 0.222, 0.5525], ["O", "1a", 0.7407, 0.734, 0.0529], ["O", "1a", 0.743, 0.6965, 0.2239], ["O", "1a", 0.7449, -0.005, 0.7641], ["O", "1a", 0.7471, 0.7245, 0.3962], ["O", "1a", 0.7488, 0.8952, 0.164], ["O", "1a", 0.7517, 0.4604, 0.4355], ["O", "1a", 0.7586, 0.423, 0.8192], ["O", "1a", 0.7984, 0.3814, 0.2931], ["O", "1a", 0.8108, 0.9083, 0.6243], ["O", "1a", 0.8478, 0.039, 0.1225], ["O", "1a", 0.8659, 0.5661, 0.7936], ["O", "1a", 0.8998, 0.0571, 0.6614], ["O", "1a", 0.9064, 0.4774, 0.9326], ["O", "1a", 0.9051, 0.523, 0.3309], ["O", "1a", 0.9106, 0.9553, 0.2635], ["O", "1a", 0.9318, 0.3926, 0.075], ["O", "1a", 0.9519, 0.9243, 0.8726], ["O", "1a", 0.9696, 0.404, 0.5377], ["O", "1a", 0.9725, 0.7395, 0.9744], ["O", "1a", 0.9726, 0.2123, 0.9746], ["O", "1a", 0.9776, 0.2083, 0.4747], ["O", "1a", 0.9795, 0.8718, 0.4022], ["O", "1a", 0.9842, 0.2376, 0.6468], ["O", "1a", 0.9893, 0.2248, 0.8015], ["O", "1a", 0.9919, 0.685, 0.4757], ["O", "1a", 0.9972, 0.724, 0.8036], ["O", "1a", 1.0019, 0.7033, 0.6499], ["O", "1a", 1.003, 0.1926, 0.1473]], "relaxed_in": "r²SCAN", "starting_structure": "a measured one from the Crystallography Open Database"}, "notes_on_the_results": {"notes": ["Band gap (r²SCANh): 6.55 eV, direct, at Γ. r²SCAN's own gap is 5.65 eV, and direct."]}, "run_times": {"this_calculation": ["r²SCANh single point with band energies (168 atoms, 4 k-points, bands at 1 k-point): 3.3 min on 32 vCPUs (Intel Xeon)."]}}